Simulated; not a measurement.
{"formula": "Mo2O4(SO4)", "space_group": "P2_1", "property": "relaxed structure and formation energy", "method": {"name": "r²SCAN+U (U = 2.7 eV on Mo)", "program": "dft", "known_error": "On oxides and halides with a U in our tests, it missed measured formation enthalpies by 0.03 eV per atom and volumes by 1% on average. Its competing phases and elements may have used any of our builds. Put on one zero, their energies agreed within 0.13 meV per atom in nine of ten, but about one magnetic run in fifty ended in another state."}, "notes": ["The hull is built from a list of measured and predicted phases of these elements, in the same method. Most of those were relaxed by a learned potential and then loosely by DFT, which in a few left the potential's cell as it was.", "The energies of the metals with a U, and of O₂, F₂ and Cl₂, each have a shift that is fitted to measured formation enthalpies.", "A label such as Mo1 counts that element's sites, in the structure's order.", "The formation energy is relative to Mo's fitted energy, orthorhombic S₈ and O₂'s fitted energy.", "Our list of phases has no other structure of this formula, so none was compared.", "Its gap is called direct or indirect in the zone of the magnetic cell, which is twice as large as the crystal's primitive cell and folds its bands.", "The gap in r²SCAN+U may be too narrow, but a U on Mo or W can also open a gap in a crystal that is really a metal.", "r²SCAN+U can choose the wrong magnetic order, or give one to a crystal that really has none."], "caution": "Some of these results are doubtful; see the notes after them.", "values": {"formation_energy_eV_per_atom": -1.78, "energy_above_hull_meV_per_atom": 5, "band_gap_eV": 0.89, "gap_is_direct": false, "least_direct_gap_eV": 1.01, "density_g_per_cm3": 3.75, "volume_Å3_per_atom": 14.15, "magnetic_order": "antiferromagnetic", "kind_of_order_is_decided_in_this_method": true, "net_moment_μB_per_formula_unit": 0.0, "dimensions_of_bonding": 3, "is_polar": true, "nearest_neighbours_Å": {"S–O": 1.46, "Mo–O": 1.74}, "neighbours": {"Mo1 and Mo4": "6 O (3 at 1.74 to 1.78 and 3 at 2.10 to 2.22 Å) [MoO₆ octahedron, uneven bonds, angles 81 to 100°]", "Mo2": "6 O at 1.76 to 2.09 Å [MoO₆ octahedron, uneven bonds, angles 81 to 99°]", "Mo3": "6 O at 1.95 to 2.11 Å [MoO₆ octahedron, angles 86 to 94°]", "S1 and S2": "4 O at 1.46 to 1.48 Å", "O1 and O6": "2 Mo at 1.78 to 1.97 Å (167 to 177° apart)", "O2, O4, O7, O8, O9, O12, O14 and O16": "1 S at 1.46 to 1.48 Å and 1 Mo at 2.09 to 2.22 Å (S–O–Mo 142 to 171°)", "O3, O5, O10, O11 and O13": "2 Mo (1 at 1.74 to 1.76 and 1 at 1.99 to 2.09 Å) (151 to 169° apart)", "O15": "2 Mo at 1.76 and 2.00 Å (177° apart)"}, "shortest_distances_of_other_pairs_Å": {"Mo–Mo": 3.66}, "lowest_mixture_of_other_formulas": [{"formula": "MoO(SO4)", "space_group": "P-1", "share_of_atoms": 0.636, "formation_energy_eV_per_atom": -1.719, "structure_is_from": "Alexandria"}, {"formula": "MoO3", "space_group": "P2_1/c", "share_of_atoms": 0.364, "formation_energy_eV_per_atom": -1.901, "structure_is_from": "the Materials Project"}], "energy_above_that_mixture_meV_per_atom": 5}, "structure": {"cell": {"a": 5.336, "b": 17.548, "c": 6.65, "beta": 90.23}, "sites": [["Mo", "2a", 0.001, 0, 0.2567], ["Mo", "2a", 0.0151, 0.6645, 1.1037], ["Mo", "2a", 0.5079, 0.5771, 0.4108], ["Mo", "2a", 0.4989, -0.2554, 0.7626], ["S", "2a", 0.0194, -0.1868, 0.451], ["S", "2a", 0.4776, 0.9318, 0.9494], ["O", "2a", 0.0029, 0.0783, 0.0856], ["O", "2a", 0.0146, 0.767, 1.2652], ["O", "2a", 0.2784, 1.02, 0.3856], ["O", "2a", 0.1734, 0.2883, 0.4081], ["O", "2a", 0.208, 0.5355, 0.5636], ["O", "2a", 0.2011, 0.1192, 0.7256], ["O", "2a", -0.0345, 0.8925, 0.3922], ["O", "2a", 0.2716, 0.8102, 0.5429], ["O", "2a", 0.466, 0.3519, 0.1015], ["O", "2a", 0.2994, 0.6333, 0.2101], ["O", "2a", 0.2844, 0.21, 1.0598], ["O", "2a", 0.3313, 0.4587, -0.0914], ["O", "2a", 0.2205, 0.7253, 0.8896], ["O", "2a", 0.2252, -0.0651, 1.0399], ["O", "2a", 0.5037, 0.1678, 0.4068], ["O", "2a", 0.4842, 0.976, 0.7622]], "relaxed_in": "r²SCAN+U (U = 2.7 eV on Mo)", "before_relaxation": {"source": "a guess, made by putting other elements into another crystal's structure, and relaxing or resizing it with learned potentials", "space_group": "P2_1", "cell": {"a": 6.618, "b": 5.336, "c": 17.578, "beta": 90.11}, "sites": [["Mo", "2a", 0.0071, 0, 0.3778], ["Mo", "2a", 0.1619, 0.5007, 0.9582], ["Mo", "2a", 0.339, 0.4989, 0.458], ["Mo", "2a", 0.4922, 0.0002, 0.8772], ["S", "2a", 0.1944, 0.0057, 0.1896], ["S", "2a", 0.3049, 0.9876, 0.6889], ["O", "2a", 0.0056, 0.0049, 0.1452], ["O", "2a", 0.0063, 0.7587, 0.9989], ["O", "2a", 0.1438, 0.989, 0.271], ["O", "2a", 0.1547, 0.2616, 0.4067], ["O", "2a", 0.1597, 0.4993, 0.5414], ["O", "2a", 0.1694, 0.1925, 0.6668], ["O", "2a", 0.1782, 0.7693, 0.4131], ["O", "2a", 0.2064, 0.7421, 0.6786], ["O", "2a", 0.305, 0.2416, 0.1777], ["O", "2a", 0.3189, 0.7879, 0.1702], ["O", "2a", 0.3281, 0.2386, 0.9116], ["O", "2a", 0.3397, 0.4985, 0.0418], ["O", "2a", 0.3396, 0.7459, 0.9079], ["O", "2a", 0.3527, 0.016, 0.7704], ["O", "2a", 0.4899, 0.2339, 0.4973], ["O", "2a", 0.4942, 0.9984, 0.6453]]}}, "notes_on_the_results": {"notes": ["DFT reaches this structure both by itself and after a learned potential has taken the relaxation's first steps. No distortion of lower symmetry was looked for, except any that an order of spins or orbitals brings, so the crystal may be unstable against one.", "The crystal's relaxation moved far from the starting structure.", "Through their 6 O, Mo1 and Mo4 each share corners with 3 Mo (Mo–O–Mo 151 to 177°) and 3 S. Through their 6 O, Mo2 and Mo3 each share corners with 5 Mo (Mo–O–Mo 151 to 177°) and 1 S. Through its 4 O, each S shares corners with 4 Mo.", "The MoO₃ in the mixture lies 29 meV per atom below a measured form, which is in space group Pnma (COD 9014987).", "The relaxed crystal is itself among the listed phases, one built by analogy with a form of Mo₂PO₈.", "Occupations of the d shells' natural orbitals, out of 1 for each spin, with U = 2.7 eV on Mo: Mo1, majority 0.44, 0.42, 0.41, 0.37, 0.36 and minority 0.43, 0.42, 0.38, 0.37, 0.32; Mo4, majority 0.44, 0.43, 0.39, 0.38, 0.35 and minority 0.42, 0.40, 0.38, 0.37, 0.33; Mo3, majority 0.88, 0.85 × 2, 0.32, 0.29 and minority 0.29, 0.26, 0.17, 0.15, 0.11; Mo2, majority 0.89, 0.43, 0.40, 0.36, 0.33 and minority 0.37, 0.36, 0.32, 0.31, 0.22.", "The electrons with a U may settle in several states, and this is the lowest that a search found in this cell. The orbitals with a U have less symmetry than the starting structure, and the atoms were free to follow."]}, "run_times": {"relaxation_and_ground_state": ["The learned potential PET-MAD, first guess at the structure, which DFT may not use (44 atoms): 24 s on 4 vCPUs (AMD EPYC).", "r²SCAN+U single point, 14 runs (spin-polarised): from 74 s (44 atoms, 18 k-points) to 23 min (44 atoms, 40 k-points, light settings) on 16 vCPUs (Intel Xeon), summing to 77 min.", "r²SCAN+U single point, 2 runs (88 atoms, 40 k-points, spin-polarised): 26 to 31 min each on 32 vCPUs (Intel Xeon).", "r²SCAN+U search for the lowest filling of the orbitals, 6 runs (spin-polarised, light settings): from 64 s (88 atoms, 4 k-points) to 24 min (44 atoms, 9 k-points) on 16 vCPUs (Intel Xeon), summing to 62 min.", "r²SCAN+U single point, 103 runs: from 23 s (44 atoms, 24 k-points, light settings) to 8.6 min (44 atoms, 40 k-points, spin-polarised, light settings) on 16 vCPUs (Intel Xeon), summing to 3.7 h.", "r²SCAN+U relaxation, 25 runs: from 3.2 min (44 atoms, 72 k-points, 9 steps) to 53 min (44 atoms, 72 k-points, spin-polarised, 23 steps) on 16 vCPUs (Intel Xeon), summing to 4.8 h.", "r²SCAN+U single point with band energies, 2 runs (88 atoms, 40 k-points, spin-polarised): 9.1 min (bands at 64 k-points) and 14 min (bands at 58 k-points) on 16 vCPUs (Intel Xeon).", "Together these used 208 vCPU-hours."]}}